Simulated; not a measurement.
{"property": "capture of carriers at a defect's level", "host": "hexagonal La₂O₃", "formula": "La2O3", "space_group": "P-3m1", "defect": "Sc on a site of La", "symbol": "Sc_La", "level": "(0/-1)", "series": ["Capture at the levels of Sc_La in hexagonal La₂O₃", "Capture at the (0/-1) level of Sc_La in hexagonal La₂O₃, alone and with a neighbouring defect", "Capture at the (0/-1) level of defects on a site of La in hexagonal La₂O₃", "Capture at the (0/-1) level of Sc on a cation's site, in several hosts"], "method": "Every value is calculated by DFT, and not measured, in our plane-wave PAW DFT code. Each is under its method's name: the screened hybrid HSE06; DD-r²SCAN, which is r²SCAN with a share of 1/ε∞ = 0.225 of unscreened exact exchange; the middle-range hybrid HISS; or plain r²SCAN, whose gap is too narrow. The cell has 120 sites, on r²SCAN's lattice, with one mean-value k-point and smooth cutoffs centred on 510 eV (HSE06 and HISS) and 540 eV (DD-r²SCAN and r²SCAN). Each charge's start came from a search of many sites, shapes and spins in r²SCAN and HSE06. HSE06 relaxed those starts. To find two states that a downhill path joins, one charge's structure is then given the other charge and relaxed. Each method relaxed both states at those spins, and followed each along the line through the minima, with closed shells kept unpolarised. Lower electronic states were searched for at both minima's structures, and not at the other points. The points take a looser SCF tolerance than the default, which moved a test's energy by under 0.2 meV. Where the carrier leaves its orbital on the defect, the difference of the two curves is extended as a straight line. Levels have Kumagai and Oba's correction (Phys. Rev. B 89, 195205), and count from that method's own band edges. The ions beyond the cell are added, as a second vibration that a point charge displaces, to the relaxation energies, Huang–Rhys factors, light, barriers and cross-sections. Cross-sections follow Alkauskas, Yan and Van de Walle (Phys. Rev. B 90, 075202), on each method's anharmonic curves. All take HSE06's electron–phonon coupling with the bands within 26 meV of the edge, uncorrected for the cell's charge, and a point charge's Sommerfeld factor at HSE06's harmonic mean mass. That analysis is by our own code. There is no spin–orbit coupling, dispersion term, vibrational entropy or narrowing of the gap by vibrations.", "lab_check": {"result": "This kind missed most of the marks that were set before it was compared with measurements. Only its levels passed. The figures are HSE06's, mostly for Si, Ge and GaN, and no gate oxide or silicon nitride was checked.", "levels": "Passed in HSE06 and DD-r²SCAN, and missed in the other two. 55 of 57 were found, and missed by 0.13 eV on average (10% of the gap), and by up to 0.67. DD-r²SCAN's missed by 0.13, HISS's by 0.18 and r²SCAN's by 0.28. Differences within a host missed by 0.14 eV, which is 90% of their mean size, though those over 0.2 eV had the right sign in 93% of pairs. The only three in oxides (Ga₂O₃ and ZnO) were all about 0.4 eV too shallow (34 to 71% of their depth). HSE06's gaps of GaN and AlN are 8% too narrow, and the other hybrids' 5 to 16% too wide. Oxides' gaps may be further off.", "relaxation_energies": "Missed. 20 were too large by 0.17 eV on average (53% of the measured mean), as an offset and not a factor, and the other hybrids' were larger still. In GaN about 0.07 eV of that comes from how the measured ones are defined. Changes within a host were good to 28%, and those over 0.1 eV had the right sign in 96% of pairs. Ten phonon energies were 37% too low, largely as they leave out the ions beyond the cell.", "light": "Missed. All 16 energies were too low, by 0.45 eV on average (17%; DD-r²SCAN's missed by 12% and HISS's by 11%) and by up to 1.3 in ZnO, though changes over 0.2 eV within a host all had the right sign. Ten widths in GaN were within 11% on average, but their order was unreliable.", "cross_sections": "Missed badly. 30 of 44 got a value. The 16 that release under three times their relaxation energy were off by a median factor of 10, and by up to 10⁵. The other 14 were off by a median factor of about 6,000, and by up to 10¹⁰ or more, nearly all too low, as were all 7 at attractive centres.", "barriers": "Missed. The cross-sections' own had a value for only 11, which missed by 0.02 eV on average, or as much as their size. Of the 16 classical barriers on the curves, 8 were under 0.1 eV, and the rest were 0.12 to 2.3 eV. So a high barrier or a small cross-section here doesn't show that the real capture is slow."}, "known_error": "A random sample, of 69 levels of 25 defects, was repeated in HSE06 in a cell about twice as large, at one k-point. In gaps over 2 eV the levels moved by 0.3% of the gap on average, the relaxation energies by 1.5% of their mean and the barriers by 5% of theirs. In narrower gaps those were 1.3%, 7% and 27%, the last mostly in a few cases. Cross-sections typically moved under twofold, but at worst by over 10⁵ (in Ge). By the later, fuller set of those repeats, about one in nine distances between the minima, and one in seven Huang–Rhys factors, moved by 10% or more. Searching 26 crossings in all coordinates changed their barriers by about 20% of their mean, and lowered 5 by over 0.1 eV. In a small cell, VASP's HSE06 repeated 172 sums of the two relaxation energies to 0.3% of their mean in the wider gaps, and to 0.5% in the narrower. In one more it ended in another electronic state, and was 55% higher. A barrier that rests on an extended curve is rough. Searching 47 defects again, with three times the random moves, found a state that was over 0.1 eV lower at 5 of their 154 stable charges (3%), all in oxides.", "definitions": "Q is the mass-weighted distance along the straight line from the higher charge's minimum (x = 0) to the lower's (x = 1). A charge's relaxation energy is its energy at the other's structure above its own minimum. Its phonon energy is from the cell's curvature along Q about that minimum, and its Huang–Rhys factor counts the phonons in its relaxation. A barrier on the curves is the least classical energy at which the two states meet, with the carrier at its band's edge. Tunnelling or a crossing off the line can make a real activation energy far lower, and a repulsive centre's field adds to it. Marcus's is (released − λ)²/4λ, for the mean relaxation energy λ, where the two are within twofold. A capture is inverted if it releases more than the final charge's relaxation energy. Light's energies are vertical ones, between the level and that band's edge. They're given where they lie in the gap and both charges keep the carrier on the defect, and don't show that it glows. A width is at half height, for a Gaussian. It takes one vibration along the line for all those in the cell, and so is narrower than they would give wherever soft and stiff ones both take part. A cross-section is for direct capture by many phonons alone, into one final structure, and is the coefficient over √(3kT/m), with the density-of-states mass. It leaves out capture through excited or hydrogen-like states, other vibrations, Auger capture and light, so a real one can be far larger. The carrier is taken to be in its band, though many oxides trap holes by themselves. A host's atom between the sites, with an empty site beside it, has sometimes just swung aside by about 1 Å, with its bonds whole. A small v is a vacancy.", "notes_with_values_in_HSE06_unless_they_name_another_method": ["In this host HSE06 traps a hole with no defect, about 0.29 eV from its band's edge. So a defect binds one only by as much as its level is deeper than that.", "Some of these results are doubtful; see the notes after them."], "band_gap_eV": {"HSE06": 5.24, "DD-r²SCAN": 6.03, "HISS": 5.89, "r²SCAN": 4.23}, "level_above_valence_band_eV": {"HSE06": 4.88, "DD-r²SCAN": 5.4, "HISS": 5.55, "r²SCAN": 4.12}, "distance_between_the_minima_u½Å": {"HSE06": 2.81, "DD-r²SCAN": 2.76, "HISS": 2.77, "r²SCAN": 2.46}, "longest_move_of_an_atom_Å": {"HSE06": 0.12, "DD-r²SCAN": 0.12, "HISS": 0.12, "r²SCAN": 0.11}, "part_of_each_relaxation_energy_from_ions_beyond_the_cell_eV": 0.31, "states": [{"charge": 0, "net_spin_μB": 0, "structure_in_HSE06": "One Sc lies 0.53 Å from a 7-fold site of La, with 4 O at 2.00 to 2.02 Å.", "relaxation_energy_eV": {"HSE06": 1.03, "DD-r²SCAN": 1.07, "HISS": 1.09, "r²SCAN": 0.9}, "phonon_energy_meV": {"HSE06": 28, "DD-r²SCAN": 29, "HISS": 29, "r²SCAN": 29}, "Huang_Rhys_factor": {"HSE06": 31.0, "DD-r²SCAN": 31.0, "HISS": 32.0, "r²SCAN": 25.0}}, {"charge": -1, "net_spin_μB": 1, "structure_in_HSE06": "One Sc lies 0.53 Å from a 7-fold site of La, with 4 O at 2.00 to 2.02 Å.", "relaxation_is_a_rough_one_from_an_extended_curve_in": "HSE06, DD-r²SCAN, HISS and r²SCAN", "relaxation_energy_eV": {"HSE06": 0.8, "DD-r²SCAN": 0.88, "HISS": 0.84, "r²SCAN": 0.72}, "phonon_energy_meV": {"HSE06": 26, "DD-r²SCAN": 28, "HISS": 28, "r²SCAN": 25}, "Huang_Rhys_factor": {"HSE06": 24.0, "DD-r²SCAN": 26.0, "HISS": 24.0, "r²SCAN": 21.0}}], "electron_capture": {"reaction": "Sc_La(0) + e⁻ → Sc_La(-1)", "centre": "neutral", "energy_released_eV": {"HSE06": 0.36, "DD-r²SCAN": 0.63, "HISS": 0.34, "r²SCAN": 0.11}, "barrier_rests_on_an_extended_curve_in": "DD-r²SCAN and r²SCAN", "barrier_on_the_curves_eV": {"HSE06": 0.08, "DD-r²SCAN": 0.02}, "Marcus's_barrier_eV": {"HSE06": 0.09, "DD-r²SCAN": 0.03, "HISS": 0.1, "r²SCAN": 0.15}, "absorbed_light_that_frees_the_carrier_eV": {"HSE06": 1.39, "DD-r²SCAN": 1.7, "HISS": 1.43, "r²SCAN": 1.01}, "direct_multiphonon_cross_section_at_300_K_cm²": {"HSE06": 3.1e-15, "DD-r²SCAN": 2.5e-14, "HISS": 1.4e-15, "r²SCAN": 1.7e-16}, "its_range_among_the_hybrids_in_decades": 1.3, "in_HSE06": {"coupling_eV_per_u½Å": 0.051, "coupling_taken_at": "Sc_La(-1)", "Sommerfeld_factor_at_300_K": 1.0, "coefficient_at_300_K_cm³_per_s": 3.5e-08, "cross_section_cm²": {"150 K": 1.5e-15, "450 K": 4.4e-15}, "its_activation_energy_near_300_K_eV": 0.03}}, "hole_capture": {"reaction": "Sc_La(-1) + h⁺ → Sc_La(0)", "centre": "attractive", "energy_released_eV": {"HSE06": 4.88, "DD-r²SCAN": 5.4, "HISS": 5.55, "r²SCAN": 4.12}, "barrier_on_the_curves_eV": {"HSE06": "over 2.5", "DD-r²SCAN": "over 2.5", "HISS": "over 2.5", "r²SCAN": "over 2.5"}, "Marcus's_barrier_eV": {"HSE06": "over 2.5", "DD-r²SCAN": "over 2.5", "HISS": "over 2.5", "r²SCAN": "over 2.5"}, "emitted_light_eV": {"HSE06": 3.85, "DD-r²SCAN": 4.33, "HISS": 4.46, "r²SCAN": 3.22}, "its_width_at_0_K_eV": {"HSE06": 0.47, "DD-r²SCAN": 0.48, "HISS": 0.49, "r²SCAN": 0.46}, "doubts_on_the_cross_section": "In HSE06 the capture releases over three times its relaxation energy, where one vibration gives far too little, and other routes usually take over. The coupling along the line is very weak, as it is where symmetry forbids it, so other vibrations, or a band just past the edge, may carry the capture. An attractive centre often captures much faster through its hydrogen-like states.", "direct_multiphonon_cross_section_at_300_K_cm²": {"HSE06": "under 1e-24", "DD-r²SCAN": "under 1e-24", "HISS": "under 1e-24", "r²SCAN": "under 1e-24"}, "in_HSE06": {"coupling_eV_per_u½Å": 0.0031, "coupling_taken_at": "Sc_La(-1)", "Sommerfeld_factor_at_300_K": 8.5}}, "agreement_between_methods": {"the_level_lies": {"in the gap's upper half": "HSE06, DD-r²SCAN, HISS and r²SCAN"}, "the_lower_barrier_on_the_curves_is": {"the electron's": "HSE06, DD-r²SCAN, HISS and r²SCAN"}, "the_electron's_capture_is": {"not inverted": "HSE06, DD-r²SCAN, HISS and r²SCAN"}, "the_hole's_capture_is": {"inverted": "HSE06, DD-r²SCAN, HISS and r²SCAN"}, "range_of_λ_among_the_hybrids_as_percent_of_its_mean": 6}, "atoms_in_HSE06": {"orbital_that_takes_the_carrier": "By Löwdin's projections at x = 0.5 and one k-point, which can make like atoms differ, it has 14% on La4 (mostly d), 13% on La5 (mostly d), 13% on La1 (mostly d), 10% on La8 (mostly d), 9% on La7 (mostly d) and 9% on La6 (mostly d), and 41% on the half of the atoms that is furthest from the defect.", "bonds_and_near_distances_that_change_most_Å_from_0_to_-1": ["La1–O10 2.702 → 2.826", "La1–O11 2.731 → 2.846", "O12–La4 2.742 → 2.852", "La5–O13 2.745 → 2.842", "La7–O15 2.731 → 2.828", "La8–O14 2.741 → 2.835"], "columns": "atom | place at x = 0, in Å from the defect's middle | move to x = 1, in Å | moments at x = 0 and 1, in μB", "nearest_atoms": ["Sc1 | 0.00 0.00 0.00 | -0.04 -0.02 0.00 | 0.00 0.01", "O1 | 0.00 0.00 -2.00 | 0.01 0.01 0.00 | 0.00 0.00", "O2 | 0.00 -2.02 -0.11 | -0.01 -0.01 -0.01 | 0.00 0.00", "O3 | -1.75 1.01 -0.11 | -0.02 0.01 -0.01 | 0.00 0.00", "O4 | 1.75 1.01 -0.11 | -0.05 -0.03 0.04 | 0.00 0.02", "O5 | 0.00 2.50 2.11 | -0.02 -0.01 0.01 | 0.00 0.00", "O6 | 2.17 -1.25 2.12 | -0.02 -0.02 0.02 | 0.00 0.00", "O7 | -2.17 -1.25 2.12 | 0.01 0.02 -0.01 | 0.00 0.00", "La1 | 1.99 1.14 -2.63 | 0.06 0.03 0.07 | 0.00 0.14", "La2 | -1.99 1.14 -2.63 | 0.01 0.01 -0.01 | 0.00 0.00", "La3 | 0.00 -2.29 -2.64 | 0.01 0.01 -0.01 | 0.00 0.00", "La4 | 1.93 3.37 0.53 | 0.04 -0.03 -0.04 | 0.00 0.14", "La5 | 3.88 -0.03 0.53 | 0.00 0.05 -0.04 | 0.00 0.13", "O8 | 3.90 0.01 -1.89 | 0.01 -0.11 -0.04 | 0.00 0.03", "O9 | 1.97 3.37 -1.90 | -0.09 0.06 -0.04 | 0.00 0.03", "O10 | 1.98 -1.14 -4.09 | -0.01 -0.05 -0.04 | 0.00 0.00", "O11 | 0.00 2.28 -4.12 | -0.04 0.02 -0.03 | 0.00 0.00", "O12 | 1.97 5.66 2.03 | 0.00 0.05 0.03 | 0.00 0.00", "O13 | 5.89 -1.15 2.04 | 0.03 -0.03 0.03 | 0.00 0.00", "O14 | -5.89 -1.15 2.04 | 0.00 0.03 0.03 | 0.00 0.00", "La6 | 5.89 1.11 -2.56 | -0.05 0.02 0.04 | 0.00 0.10", "La7 | 3.92 4.53 -2.56 | 0.00 -0.06 0.04 | 0.00 0.10", "La8 | -5.91 -3.42 0.51 | -0.05 -0.04 -0.03 | 0.00 0.10", "O15 | 1.95 5.66 -4.07 | -0.02 0.04 -0.04 | 0.00 0.00"]}, "curves_in_HSE06": {"columns": "x | Q in u½Å | the cell's energy in eV above its own minimum, of Sc_La(0) | of Sc_La(-1). Brackets mark a point that the curve leaves out, as one charge's electrons are changing their state there or before it, and a dash one that wasn't obtained.", "points": ["-1.88 | -5.29 | 2.602 | –", "-1.38 | -3.88 | 1.401 | –", "-0.91 | -2.55 | 0.601 | (0.939)", "-0.44 | -1.23 | 0.140 | (0.517)", "0.00 | 0.00 | 0.000 | (0.405)", "0.25 | 0.70 | 0.045 | 0.298", "0.50 | 1.40 | 0.181 | 0.148", "0.75 | 2.11 | 0.407 | 0.039", "1.00 | 2.81 | 0.722 | 0.000", "1.48 | 4.15 | 1.569 | 0.154", "1.94 | 5.44 | 2.686 | 0.608", "2.41 | 6.77 | 4.142 | 1.404", "2.91 | 8.17 | 5.988 | 2.602"]}, "repeats": {"HSE06_in_70_sites_at_one_k_point": "A carrier gathered on a few of the host's atoms, and there are no curves."}, "host_crystal": {"primitive_cell_Å": ["3.9352 0.0000 0.0000", "-1.9676 3.4080 0.0000", "0.0000 0.0000 6.1270"], "supercell_matrix": [[2, 4, 0], [2, -2, 0], [-1, -2, -2]], "nearest_image_Å": 13.6, "means_over_directions_in_r²SCAN": {"optical_permittivity": 4.45, "static_permittivity": 26.2, "mean_longitudinal_optical_phonon_meV": 64}, "masses_of_one_band_and_valley_in_HSE06": {"electron": {"density_of_states": 1.0, "harmonic_mean": 1.0}, "hole": {"density_of_states": 2.3, "harmonic_mean": 1.9}}}, "notes_on_the_results": {"notes_with_values_in_HSE06_unless_they_name_another_method": ["The carrier lies on a few of the host's atoms, with much of it far from the defect. So this is probably the host's own polaron, held at most by the defect's charge and strain.", "With no defect, this host traps electrons in HSE06, and this level is little deeper than that, if at all. "]}, "run_times": ["HSE06 relaxation and search for lower electronic states in our DFT code, 3 runs (120 atoms): 22 to 32 s each on one H100.", "HSE06 in our DFT code: both charges' relaxations, the points of both curves, and the searches for lower electronic states, 2 runs (70 to 120 atoms): 102 to 186 s each on one H100.", "HSE06 relaxation of the perfect supercell, and band edges in the primitive cell, in our DFT code, 2 runs (70 to 120 atoms): 16 to 19 s each on one H200.", "HSE06 electron–phonon couplings with the band edges in our DFT code (120 atoms): 144 s on one H100.", "DD-r²SCAN in our DFT code: both charges' relaxations, the points of both curves, and the searches for lower electronic states (120 atoms): 237 s on one H100.", "DD-r²SCAN relaxation of the perfect supercell, and band edges in the primitive cell, in our DFT code (120 atoms): 19 s on one H200.", "HISS in our DFT code: both charges' relaxations, the points of both curves, and the searches for lower electronic states (120 atoms): 271 s on one H100.", "HISS relaxation of the perfect supercell, and band edges in the primitive cell, in our DFT code (120 atoms): 31 s on one H200.", "r²SCAN in our DFT code: both charges' relaxations, the points of both curves, and the searches for lower electronic states (120 atoms): 1,726 s on 32 vCPUs (Intel Xeon).", "r²SCAN relaxation of the perfect supercell, and band edges in the primitive cell, in our DFT code (120 atoms): 18 s on 32 vCPUs (AMD EPYC)."]}